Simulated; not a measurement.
{"formula": "Ba(IO3)2·H2O", "space_group": "C2/c", "property": "relaxed structure and ground state", "method": {"name": "r²SCAN", "program": "dft", "spin_orbit_shift_from": {"band gap": "r²SCAN+SOC", "formation energy": "r²SCAN+SOC"}, "in_general": "The crystal is relaxed with density functional theory in a plane-wave PAW code, using r²SCAN, a meta-GGA functional, with spin. DFT starts from a learned potential's guess (PET-MAD or PET-OMat) where that lies near the starting structure, and from the starting structure too where the guess goes far. A few collinear magnetic orders are tried wherever a moment survives, and the relaxation keeps the starting symmetry unless such an order lowers it. All this is at 0 K, for perfectly ordered crystals, without zero-point energy, spin–orbit coupling, a Hubbard U or long-range dispersion forces."}, "values": {"volume_Å3_per_atom": 14.99, "density_g_per_cm3": 4.66, "formation_energy_eV_per_atom": -1.115, "cohesive_energy_eV_per_atom": 3.54, "band_gap_eV": 4.25, "least_direct_gap_eV": 4.3, "formation_energy_with_spin_orbit_eV_per_atom": -1.105, "band_gap_with_spin_orbit_eV": 4.2, "magnetic_order": "none"}, "structure": {"cell": {"a": 13.22, "b": 8.024, "c": 9.031, "beta": 131.3}, "sites": [["Ba", "4e", 0, 0.14, 0.25], ["H", "8f", 0.033, 0.2647, 0.8625], ["I", "8f", 0.1861, 0.4641, 0.6961], ["O", "4e", 0, 0.8045, 0.25], ["O", "8f", 0.0871, 0.3444, 0.0926], ["O", "8f", 0.1467, 0.0493, 0.6335], ["O", "8f", 0.1847, 0.4076, 0.5007]], "relaxed_in": "r²SCAN", "starting_structure": "a measured one from the Crystallography Open Database", "before_relaxation": {"space_group": "C2/c", "cell": {"a": 13.169, "b": 7.987, "c": 9.048, "beta": 131.23}, "sites": [["Ba", "4e", 0, 0.1412, 0.25], ["H", "8f", 0.0321, 0.26, 0.8604], ["I", "8f", 0.1882, 0.4663, 0.6974], ["O", "4e", 0, 0.8015, 0.25], ["O", "8f", 0.0892, 0.343, 0.0969], ["O", "8f", 0.145, 0.0503, 0.6326], ["O", "8f", 0.1864, 0.4098, 0.5028]]}}, "measured": ["Measured at an unlisted temperature: a = 13.169 Å, b = 7.987 Å, c = 9.048 Å and β = 131.23° (Kellersohn et al., Acta Crystallographica B, 1992; COD 2100756). The relaxed volume is 0.6% larger. In the measured cell, the relaxed fractional coordinates put every atom within 0.04 Å of its measured place."], "notes_on_the_results": {"notes": ["Relaxed Ba(IO₃)₂·H₂O: space group C2/c, 24 atoms in the primitive cell, 14.99 Å³ per atom, 4.66 g/cm³", "Neighbours: Ba has 11 O at 2.69 to 3.19 Å. H has 1 O at 0.97 Å, and faces 1 O at 1.81 Å (O–H···O 165°). I has 3 O (1 at 1.80, 1 at 1.81 and 1 at 1.83 Å) [IO₃ trigonal pyramid]. O1 has 2 H at 0.97 Å (110° apart) and 1 Ba at 2.69 Å. O2 has 1 H at 1.81 Å on another atom, 1 I at 1.83 Å and 1 Ba at 2.86 Å. O3 has 1 I at 1.80 Å and 2 Ba at 2.72 and 3.14 Å. O4 has 1 I at 1.81 Å and 2 Ba at 2.90 and 3.19 Å.", "Formation energy: −1.115 eV per atom, from bcc Ba (space group Im-3m), H₂ molecules, solid I₂ (space group Cmce) and O₂ molecules.", "Magnetism: no moments survive from a start with parallel spins.", "Band gap (r²SCAN): 4.25 eV, indirect, from a point near k = (0, 0.44, 0) to the zone-boundary point k = (0.5, 0.5, 0). The least direct gap is 4.30 eV, at a point near k = (0.42, 0.46, 0). Here k is in the reciprocal axes of the conventional cell.", "Band gap in r²SCAN, with spin–orbit coupling: 4.20 eV, against 4.25 eV without it. With it the least direct gap is 4.26 eV.", "In r²SCAN the coupling raises the formation energy by 0.010 eV per atom, to −1.105."]}, "run_times": {"this_calculation": ["r²SCAN single point, 2 runs (24 atoms): 18 s (24 k-points) and 21 s (3×3×3 k-mesh, spin-polarised) on 4 vCPUs (AMD EPYC).", "r²SCAN single point (24 atoms, 108 k-points): 12 s on 16 vCPUs (AMD EPYC).", "r²SCAN relaxation (24 atoms, 3×3×3 k-mesh, 8 steps): 13 s on 16 vCPUs (AMD EPYC).", "r²SCAN single point with band energies, 2 runs (24 atoms, 3×3×3 k-mesh): 7 s (bands at 16 k-points) and 14 s (bands at 70 k-points) on 16 vCPUs (AMD EPYC).", "r²SCAN single point with band energies (24 atoms, 3×3×3 k-mesh, bands at 15 k-points): 19 s on 4 vCPUs (AMD EPYC).", "r²SCAN+SOC single point with band energies (24 atoms, 24 k-points, bands at 12 k-points): 17 s on 16 vCPUs (AMD EPYC).", "Together these used 21 vCPU-minutes."]}}